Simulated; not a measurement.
{"formula": "Li4WO5", "space_group": "P-1", "property": "point defect", "of": {"defect": "interstitial H"}, "method": {"name": "r²SCAN supercell at one k-point, searched from several starting structures in PBEsol, corrected for its size, and set against HSE06's band edges", "program": "VASP 6.6.1, with our DFT code for the band edges and the permittivity, and pydefect 0.10.1 for the correction"}, "notes": ["Charges from +1 to −1 were calculated, in a supercell of 100 atoms whose images lie 10.1 Å apart. There, at one mean-value k-point, away from Γ, VASP relaxed eleven defect structures with PBEsol, and then, with r²SCAN, the best at each charge that the defect held. A relaxation stops, often at its first step in the second functional, once it is predicted to gain under 4 meV more in the first or 8 meV in the second, and that gain is counted. One that runs out of steps may have up to 50 meV left. The size correction (after Kumagai and Oba) uses a static permittivity of 15 to 23 by axis.", "Only its likeliest places were calculated, so a lower one may have been missed. Only the nearest neighbours are listed, so longer bonds may be left out. In such a compound of W, HSE06's gap may be too wide as well as too narrow, and the levels' depths err with it. The edges' error also passes into the formation energies of charged states, and of those with a shallow or localised carrier.", "The remaining notes are on the crystal's structure and ground state.", "In a wide-gap oxide of Ti, V, Nb, Ta, Mo or W, the gap in r²SCAN is typically 0 to 15% below the measured edge of absorption, by our tests."], "caution": "The crystal's structure or ground state is in some doubt; see the notes after the results.", "values": {"host_band_gap_eV": 5.06, "stable_charges": [1, 0], "further_charges_may_be_stable": true, "transition_levels": [{"charges": "+1/0", "above_valence_band_eV": 3.75, "below_conduction_band_eV": 1.31, "kind": "electron localised at the defect"}], "formation_energy_with_fermi_level_at_valence_band_top_eV": {"+1": -2.21, "0": 1.54, "-1": 7.07}, "formation_energy_with_fermi_level_in_mid_gap_eV": 0.32, "growth_for_these_energies": {"favours_the_defect": "most", "chemical_potentials_from_elements_at_0_K_eV": {"H": -0.71}, "in_equilibrium_with": ["H₂ gas at 1000 K and 1 bar"]}, "unpaired_electrons": {"+1": 0, "0": 1}, "capture_of_a_carrier": {"charge_before": 0, "captures": "hole", "zero_phonon_line_eV": 3.75, "relaxation_energy_eV": 1.12, "mean_phonon_energy_meV": 85, "huang_rhys_factor": 13.2, "classical_barrier_to_nonradiative_capture_eV": 1.54, "emission_peak_if_radiative_eV": 2.63, "emission_width_at_300_K_eV": 0.76}}, "structure": {"cell": {"a": 5.059, "b": 5.094, "c": 7.703, "alpha": 108.5, "beta": 101.8, "gamma": 101.29}, "sites": [["Li", "1a", 0, 0, 0], ["Li", "1f", 0.5, 0, 0.5], ["Li", "2i", 0.0703, 0.1929, 0.6977], ["Li", "2i", 0.1945, 0.3846, 0.3893], ["Li", "2i", 0.2788, 0.5965, 0.0982], ["W", "2i", 0.3917, 0.7795, 0.7821], ["O", "2i", 0.0737, 0.6094, 0.8451], ["O", "2i", 0.1663, 0.8118, 0.5722], ["O", "2i", 0.2779, 0.0107, 0.249], ["O", "2i", 0.3684, 0.1752, 0.9583], ["O", "2i", 0.4494, 0.4313, 0.664]], "relaxed_in": "r²SCAN", "starting_structure": "a calculated one from the Open Quantum Materials Database"}, "ground_state": {"method": "r²SCAN", "program": "our DFT code", "energy_above_hull_meV_per_atom": 0, "magnetic_order": "none"}, "notes_on_the_results": {"notes": ["Aligned by the mean electrostatic potential, HSE06's valence-band top lies 0.77 eV below r²SCAN's, and its conduction-band bottom 0.41 eV above r²SCAN's, whose gap is 3.87 eV with the supercell's settings. These values leave out spin–orbit coupling, which narrows the ground state's gap by 0.07 eV. Unless it is said below, a deep level stays put while those edges move, so its depth changes by that edge's shift.", "At the level (+1/0) the electron is localised on a single W (one with 6 O neighbours). Its energy is taken from the orbital that it fills, in the distorted cell with that orbital empty, since r²SCAN would spread it out, and moves with the conduction-band bottom from r²SCAN to HSE06. It isn't known whether the defect can turn negative, since no starting structure put a second electron into the first one's distortion.", "At a charge of +1, it has 1 O at 0.99 Å. At a charge of 0 the defect has the localised electron. 71% of its orbital is on one W, with 18% in all on two O nearby. The W's 6 bonds to O, of 1.82 to 2.15 Å, change by between −0.01 and +0.11 Å.", "At a charge of −1 it or the atoms near it can rearrange, but the best such structure that was found misses being stable by 0.47 eV where it comes nearest: it has 1 W at 1.65 Å, 3 Li at 1.76 to 1.91 Å and 3 O at 1.96 to 2.00 Å.", "At a charge of 0 the defect can capture a hole from the valence-band top, which frees 3.75 eV. The atoms then move, by 1.7 amu^½ Å in mass-weighted distance, and give 1.12 eV to phonons, so the emission peaks at 2.63 eV. Of that relaxation, 0.43 eV is the correction for the cell's size, mostly for the ions' polarisation beyond it. The motion and its forces are only those within the cell. By the forces that set off that motion, the phonons' mean energy is 85 meV, and so the Huang–Rhys factor is 13. That makes the band 0.73 eV wide at half its height in the cold, and 0.76 eV at 300 K. The two states' parabolas cross 1.5 eV up, which is the classical barrier to capture without light. Any error in HSE06's gap passes into these energies. Stiff modes rule the phonons' mean energy, so the Huang–Rhys factor is a lower bound. The hole is taken from its band's edge, though by this method it first traps itself in this crystal, by 0.96 eV, which would lower the zero-phonon line by as much. In our tests in GaN, this method's emission peaks were 0.15 to 0.9 eV too low.", "By this method an electron also traps itself in the perfect crystal, by 0.86 eV, so no more than the rest of its depth binds it to the defect.", "H₂ is taken as no richer than at 1000 K and 1 bar, and all else is at 0 K. Steam and hydrogen's other gaseous compounds are counted only as solids at 0 K, so in a crystal that hydrogen reduces easily the true formation energy is higher. With the Fermi level less than 2.21 eV above the valence-band top its energy is below zero, so it would form until it had pushed the Fermi level back.", "The remaining notes are on the crystal's structure and ground state.", "Learned potentials relaxed some other structures of this formula and put them higher, and DFT didn't calculate them, so one may still be lower."], "on_the_method": {"known_error": "This sort of defect wasn't checked systematically, but donors' levels deeper than 0.1 eV were 0.4 eV from measured ones on average, and anion vacancies' 0.6 eV; formation energies were 0.5 eV off for Schottky and Frenkel pairs, nearly all in halides, and a like calculation of neutral oxygen vacancies was 0.8 eV off."}}, "run_times": {"this_property": ["Our DFT code, r²SCAN single point (20 atoms, 72 k-points): 14 s on 4 vCPUs (AMD EPYC).", "Our DFT code, HSE06 single point with band energies (20 atoms, 40 k-points, bands at 7 k-points): 95 s on 16 vCPUs (AMD EPYC).", "Our DFT code, r²SCAN single point with band energies (20 atoms, 120 k-points, bands at 4 k-points): 5 s on 16 vCPUs (AMD EPYC).", "Our DFT code, r²SCAN DFPT Γ-point phonons, permittivity and Born charges with their ground state (20 atoms, 72 k-points, further k-points of its own for the field's response): 46 s on 16 vCPUs (AMD EPYC).", "pydefect, finite-size charge corrections, 18 runs: 2 to 4 s each on 4 vCPUs (AMD EPYC), summing to 45 s.", "Its runs, timed or not, include those on the perfect crystal, and any on an element, but not those behind its hull of competing phases."]}}